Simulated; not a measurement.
{"formula": "La2Pd21Si6", "space_group": "Fm-3m", "property": "optical response and colour of a metal", "method": {"name": "r²SCAN", "program": "dft", "known_error": "In our tests on 21 metals, its reflectance near 633 nm missed the measured one by 4 percentage points in the median, but by 19 to 28 in copper, TiN and AuAl₂, and in an earlier test by 38 in VN."}, "notes": ["The spectrum is that of independent particles, without local fields or spin–orbit coupling. The free electrons' damping isn't calculated, but taken as 0.1 eV. The transitions between bands are smeared by 0.1 eV, and their lifetimes, which would smooth peaks and dips, are left out.", "A reflectance is a flat surface's at normal incidence, and the colour is that of its mirror reflection in daylight. They and ε are means over polarisations. The film is free-standing and has that mean ε, and the sunlight is AM1.5G. The sphere is far smaller than the wavelength, and a value for a range is a mean over photon energy.", "r²SCAN misplaces the f levels of La, so the transitions from or to them are unreliable.", "The lowest plasmon is taken as the first energy at which ε₁ rises through zero with an ε₂ under 2, or under 5 if that zero is sharp. The strongest peak of energy loss can lie far higher. Over 8 eV ε₁ often grazes zero, so the plasmon can be many eV wide, and another zero could have counted. Its energy hasn't been tested against measurement."], "structure": {"cell": {"a": 12.23}, "sites": [["La", "8c", 0.25, 0.25, 0.25], ["Pd", "4a", 0, 0, 0], ["Pd", "32f", 0.3858, 0.3858, 0.3858], ["Pd", "48h", 0, 0.1724, 0.1724], ["Si", "24e", 0.2632, 0, 0]], "relaxed_in": "r²SCAN", "starting_structure": "a calculated one from the Alexandria database"}, "values": {"unscreened_plasma_energy_of_free_electrons_eV": 2.75, "lowest_plasmon_eV": 21.82, "interband_onset_eV": null, "reflectance_percent": {"450 nm": 47, "550 nm": 56, "633 nm": 59, "650 nm": 58}, "permittivity_at_633_nm": {"ε1": -3.2, "ε2": 24}, "interband_ε2": {"0.5 eV": 46, "0.75 eV": 40, "1 eV": 26, "1.25 eV": 32, "1.5 eV": 31, "2 eV": 23, "3 eV": 12, "5 eV": 6.0}, "plasmonic_quality_−ε1/ε2_at_633_nm": 0.13, "colour_CIELAB": {"L*": 79, "a*": 2, "b*": 8, "C*": 8}, "sunlight_absorbed_by_an_opaque_piece_percent": 44, "daylight_through_a_10_nm_film_percent": 26, "absorption_of_a_small_sphere_in_water_um2_per_um3": {"400 to 700 nm": 17, "700 to 1350 nm": 4.7}, "mean_interband_ε2_from_800_to_2500_nm": 34}, "ground_state": {"method": "r²SCAN", "program": "dft", "energy_above_hull_meV_per_atom": 0, "magnetic_order": "none"}, "notes_on_the_results": {"notes": ["The mean ε₁ first rises through zero at 0.57 eV, but with an ε₂ of 48 that is too damped to count as a plasmon. The lowest zero that is sharp, or has little loss, is the plasmon at 21.82 eV.", "The mean ε₂ of the transitions between bands is already over 1 at 0.3 eV, the lowest energy that is looked at, so no onset is given. A clear window, in which it stays under 1 just above the plasmon, is looked for only where the plasmon lies under 5 eV.", "The absorption of a small sphere of it in water has no strong, clear peak between 0.5 and 5 eV, but rises to 67 μm² per μm³ by 5 eV. The sphere's plasmon needs ε₁ near −3.5 and a small ε₂."]}, "run_times": {"this_property": ["r²SCAN single point with independent-particle optics (29 atoms, 5×5×5 k-mesh, 479 bands, k·p interpolation between the k-points): 3.9 min on 4 vCPUs (Intel Xeon)."]}}